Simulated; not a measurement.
{"title": "Co-reactant's ligand exchange, on hydroxylated α-Al₂O₃(0001), with 15.3 bridging OH per nm²: first InMe₃ binds at O–H and loses Me as CH₄; and in this step H₂O replaces the grafted group's Me with OH, releasing CH₄", "sort": "co-reactant's ligand exchange", "process": "Steps of this sort occur in a co-reactant's half-cycle of atomic layer deposition. These molecules and this surface are one of many combinations that were calculated for comparison, and need not be a working process.", "equation": "O–InMe₂* + H₂O → O–InMe(OH)* + CH₄", "notation": "A star marks what is bound to the surface. The atoms before a grafted atom count the surface's hydrogens that its ligands have taken, and it may be bonded to more. Me is methyl.", "surface": "hydroxylated α-Al₂O₃(0001), with 15.3 bridging OH per nm², carrying the product of O–H* + InMe₃ → O–InMe₂* + CH₄. Its In atom is bonded to one O and one OH of the face's own", "molecules": ["InMe₃, trimethylindium (TMIn)", "H₂O, water", "CH₄, methane"], "series": [{"series": "on several surfaces: first InMe₃ binds at X–H and loses Me as CH₄; and in this step H₂O replaces the grafted group's Me with OH, releasing CH₄", "what_changes": "the surface", "here": "hydroxylated α-Al₂O₃(0001), with 15.3 bridging OH per nm²"}, {"series": "on hydroxylated α-Al₂O₃(0001), with 15.3 bridging OH per nm²: first MMe₃ binds at O–H and loses Me as CH₄; and in this step H₂O replaces the grafted group's Me with OH, releasing CH₄", "what_changes": "the central atom M", "here": "In"}], "method": {"slab": "The slab was cut from the bulk crystal, with 4 Al–O₃–Al layers, of which the lowest is held. Each outer Al was replaced by three H. Its back is bare and relaxed. The cell has r²SCAN+rVV10's own lattice constants. For this record DFT relaxed all but the 35 held atoms of the slab's 162 (Al₄₉InC₂H₂₆O₈₄), in a periodic cell of 12.58 by 12.58 Å at 120° (1.37 nm²) that is 22.5 Å high. Any DFT that went into making the slab beforehand, as for its lattice constants, was done in our DFT code, another plane-wave PAW code.", "dft": "Plane-wave PAW DFT in VASP 6.6.1, with a cutoff of 500 eV, the Γ point alone, Gaussian smearing of 0.01 eV and a dipole correction. Each gas is one molecule in a box, at the same cutoff. The PAW datasets are VASP's Al, C_GW_new, H_GW, In_d and O_GW_new, whose projectors are applied in real space on slabs. Structures were converged on r²SCAN+rVV10's own forces, to 0.03 eV/Å unless a doubt says otherwise, by our optimiser, in which a learned potential only chooses the next point. Each energy is then a single point from a fresh start, with its total moment held at a whole number. Where a closed shell on a slab had orbitals that polarise easily, or a narrow gap, a start with opposed moments was tried too, and a triplet if that won, if the gap was narrow or, in r²SCAN+rVV10, if one atom had filled and empty levels close together. A molecule with a small gap was tried at other total moments. Other methods began from r²SCAN+rVV10's moments, and on a slab kept an open shell's total. The lowest state is given, and that search can miss a lower one. The values in HSE06-D3(BJ), rev-vdW-DF2 and RPBE are such single points on r²SCAN+rVV10's structures, and not those methods' own minima or saddles. RPBE has no dispersion term, so can put a state that dispersion binds, as it does a large adsorbed molecule, far too high. Short launches in RPBE start each run, seed its spins, and print the charges of r²SCAN+rVV10's orbitals, which they then hold still. Their energies and forces, of which VASP can warn, aren't used.", "search": "Paths were searched with the potential PET-MAD (PET-MAD-S 1.6, learned from r²SCAN without spin), with D3(BJ) added. From 8 choices of reacting atoms it relaxed 216 poses with the bonds half made, tried to climb from 32 of them to saddles, and drove the bonds from 20 other starts, and found 48 paths, repeats included. The choices were of these sorts: at the grafted In, with the molecule's hydrogen going straight to the Me; at the grafted In, with the molecule's proton passed on by an OH bonded to two Al; at the grafted In, with the molecule's proton passed on by an OH bonded to two Al and one In. A second learned potential made 169 further searches for saddles and relaxed 200 poses of the adsorbed gas. The path that is given began as the second potential's proposal. 9 of the lowest paths were then tried in DFT. The record gives one that runs downhill from the gas if there is one, and otherwise the lowest, preferring those without side reactions. Each saddle has a negative curvature in DFT, and was followed down on both sides. A lower path, or another reaction altogether, may exist. Any barrier between the gas and the path's start wasn't searched for in DFT.", "zero_point_terms": "They are harmonic, from the vibrations of 15 atoms at and around the reacting bonds, with all the others held. Each is for r²SCAN+rVV10's own states, and needn't suit a method whose value is between others. DFT's are from central differences of 0.03 Å, which soften the turning of an X–H, so that a free H₂'s or HF's reads up to about 200i cm⁻¹. "}, "known_errors": ["This sort of step missed our check against measurements. Against 4 measured apparent activation energies, of silanes with silica's OH and of water with Al–CH₃, with zero-point terms added, r²SCAN+rVV10 was off by 0.27 eV on average (31% of their mean size), and too low in 2. On the same structures the error was 0.26 eV (30%) in HSE06-D3(BJ), 0.28 eV (33%) in rev-vdW-DF2, 0.48 eV (56%) in RPBE. Of 5 differences over 0.3 eV between those cases, r²SCAN+rVV10 had the right sign in 3, and was off by 0.45 eV (55%) on average. One reference was measured in supercritical CO₂, and one is our slope through two measured rates. No barrier of a metal precursor, or on a nitride, was checked. As a rough test of energies, one molecule's ligand exchanges in r²SCAN+rVV10 released this share of a whole cycle's measured heat, which includes the film's condensation: 72% for Al₂O₃. These checks, and any counts of repeated searches, are from calculations in our DFT code, another code. On our DFT code's structures for 81 cases, VASP's barriers and energies differed from that code's by a mean 0.016 eV in r²SCAN+rVV10 (1.4% of their mean size), by 0.009 eV or less in HSE06-D3(BJ) and RPBE (under 1%), and by 0.031 eV in rev-vdW-DF2 (3%). In the 38 quickest of 64 cases that were repeated whole, r²SCAN+rVV10's values differed by a median 0.013 eV (1%). But three of those searches ended with another path or site, and had values up to fourfold, or 1.5 eV, apart.", "In 97 random steps of this kind, searched with one potential, a second search with twice the tries found a path more than 0.1 eV lower, or one with no barrier, in 16, where barriers averaged 0.9 eV. Three slower ones hadn't ended, and neither search can find a mechanism that wasn't among its routes.", "In our DFT code, a finer k-mesh moved barriers and reaction energies by under 0.01 eV on average (under 1%), and by 0.17 eV at most.", "Energies are electronic ones, extrapolated to no smearing, with no zero-point, thermal or entropy terms and no spin–orbit coupling. They hold for this slab and coverage, and the slab's size wasn't varied for this case."], "reacting_bonds": {"site_and_mechanism": "at the grafted In, with the molecule's hydrogen going straight to the Me", "bonds_to_form": ["H164–C159", "In154–O163"], "bonds_to_break": ["O163–H164", "In154–C159"]}, "outcome": "One saddle was found on the path.", "values": [{"quantity": "barrier", "definition": "The energy of the saddle less that of the adsorbed complex. The path itself starts 0.20 eV above the latter, and no barrier between those two was calculated.", "eV": {"r²SCAN+rVV10": 1.0, "HSE06-D3(BJ)": 1.08, "rev-vdW-DF2": 0.99, "RPBE": 0.99}, "agreement": "The slab's 3 methods with dispersion span 0.09 eV, or 9% of r²SCAN+rVV10's value.", "zero_point_term_to_add_eV": {"r²SCAN+rVV10": -0.15}}, {"quantity": "saddle's energy from the gas", "definition": "The energy of the saddle less that of the reactants apart. It's negative where the saddle lies below the gas's level.", "eV": {"r²SCAN+rVV10": 0.21, "HSE06-D3(BJ)": 0.4, "rev-vdW-DF2": 0.3, "RPBE": 0.71}, "agreement": "The slab's 3 methods with dispersion agree on the sign, and span 0.19 eV, or 90% of r²SCAN+rVV10's value. RPBE, without dispersion, has the same sign as r²SCAN+rVV10.", "zero_point_term_to_add_eV": {"r²SCAN+rVV10": -0.05}}, {"quantity": "reverse barrier", "definition": "The energy of the saddle less that of the path's end.", "eV": {"r²SCAN+rVV10": 1.24, "HSE06-D3(BJ)": 1.28, "rev-vdW-DF2": 1.25, "RPBE": 1.38}, "agreement": "The slab's 3 methods with dispersion span 0.04 eV, or 3% of r²SCAN+rVV10's value.", "zero_point_term_to_add_eV": {"r²SCAN+rVV10": -0.11}}, {"quantity": "adsorption energy", "definition": "The energy of the adsorbed complex less that of the reactants apart. It's negative where the gas binds, before it reacts. Only places near the reacting sites were searched.", "eV": {"r²SCAN+rVV10": -0.79, "HSE06-D3(BJ)": -0.68, "rev-vdW-DF2": -0.69, "RPBE": -0.28}, "agreement": "The slab's 3 methods with dispersion agree on the sign, and span 0.11 eV, or 14% of r²SCAN+rVV10's value. RPBE, without dispersion, has the same sign as r²SCAN+rVV10.", "zero_point_term_to_add_eV": {"r²SCAN+rVV10": 0.1}}, {"quantity": "reaction energy", "definition": "The energy of the products apart less that of the reactants apart. It's negative where the step releases energy. The surface after was relaxed from this path's end, and may not be in its lowest form.", "eV": {"r²SCAN+rVV10": -0.8, "HSE06-D3(BJ)": -0.66, "rev-vdW-DF2": -0.76, "RPBE": -0.79}, "agreement": "The slab's 3 methods with dispersion agree on the sign, and span 0.14 eV, or 18% of r²SCAN+rVV10's value. RPBE, without dispersion, has the same sign as r²SCAN+rVV10.", "zero_point_term_to_add_eV": {"r²SCAN+rVV10": 0.03}}, {"quantity": "reaction energy to the lowest product found", "definition": "The same equation's energy, to the lowest product of a separate search over sites and conformers, which a learned potential proposed and DFT relaxed. No path to that product was calculated. This case's series take this value. Its route or site, before it relaxed: with the In set on two O of the face's, in a search over the places beside its anchor. In it O128 is bonded to H150, Al109, Al100 and In154; In154 is bonded to O121, O163, C159, O114 and O128; O163 is bonded to H165 and In154.", "eV": {"r²SCAN+rVV10": -1.16, "HSE06-D3(BJ)": -1.03, "rev-vdW-DF2": -1.13, "RPBE": -1.18}, "agreement": "The slab's 3 methods with dispersion agree on the sign, and span 0.13 eV, or 11% of r²SCAN+rVV10's value. RPBE, without dispersion, has the same sign as r²SCAN+rVV10."}, {"quantity": "reaction energy before anything leaves", "definition": "The energy of the path's end less that of the reactants apart.", "eV": {"r²SCAN+rVV10": -1.03, "HSE06-D3(BJ)": -0.88, "rev-vdW-DF2": -0.95, "RPBE": -0.66}, "agreement": "The slab's 3 methods with dispersion agree on the sign, and span 0.15 eV, or 15% of r²SCAN+rVV10's value. RPBE, without dispersion, has the same sign as r²SCAN+rVV10.", "zero_point_term_to_add_eV": {"r²SCAN+rVV10": 0.06}}, {"quantity": "desorption energy of what leaves", "definition": "The energy of the products apart less that of the path's end. It includes the surface's relaxation afterwards, and no barrier to it was searched for.", "eV": {"r²SCAN+rVV10": 0.23, "HSE06-D3(BJ)": 0.22, "rev-vdW-DF2": 0.19, "RPBE": -0.13}, "agreement": "The slab's 3 methods with dispersion agree on the sign, and span 0.04 eV, or 17% of r²SCAN+rVV10's value. RPBE, without dispersion, has the opposite sign to r²SCAN+rVV10.", "zero_point_term_to_add_eV": {"r²SCAN+rVV10": -0.03}}], "rate_constants": {"about": "log₁₀ of rates in s⁻¹ over one saddle at one site, by harmonic transition-state theory. Each takes its method's energies, and r²SCAN+rVV10's quantum vibrations of the atoms that the zero-point terms cover, with those under 50 cm⁻¹ raised to that. The spread is that of the methods with dispersion. It isn't the whole error, since tunnelling, other paths, anharmonic motion and the other atoms' entropy are left out. None is given where a barrier is too low for the theory, or from a molecule that the method binds by under 3kT. They haven't been checked against measurements, and aren't rates of growth or etching.", "tables": [{"of": "From the gas over the saddle. It's for a free site and an ideal gas at 1 Torr, and holds while adsorbed molecules mostly desorb again. None is given where they would mostly fill the site.", "rates": [{"celsius": 100, "log10_per_second": {"r²SCAN+rVV10": 0.6, "HSE06-D3(BJ)": -1.9, "rev-vdW-DF2": -0.6, "RPBE": -6.2}, "spread_in_decades": 2.5}, {"celsius": 200, "log10_per_second": {"r²SCAN+rVV10": 1.0, "HSE06-D3(BJ)": -1.0, "rev-vdW-DF2": 0.1, "RPBE": -4.3}, "spread_in_decades": 2.0}, {"celsius": 300, "log10_per_second": {"r²SCAN+rVV10": 1.4, "HSE06-D3(BJ)": -0.3, "rev-vdW-DF2": 0.6, "RPBE": -3.1}, "spread_in_decades": 1.7}, {"celsius": 400, "log10_per_second": {"r²SCAN+rVV10": 1.6, "HSE06-D3(BJ)": 0.2, "rev-vdW-DF2": 0.9, "RPBE": -2.1}, "spread_in_decades": 1.4}]}, {"of": "From the adsorbed complex over the saddle. The molecule can desorb instead, so this doesn't rank gases by how readily they react.", "rates": [{"celsius": 100, "log10_per_second": {"r²SCAN+rVV10": 1.3, "HSE06-D3(BJ)": 0.2, "rev-vdW-DF2": 1.4, "RPBE": 1.4}, "spread_in_decades": 1.2}, {"celsius": 200, "log10_per_second": {"r²SCAN+rVV10": 3.8, "HSE06-D3(BJ)": 2.9, "rev-vdW-DF2": 3.9, "RPBE": 3.9}, "spread_in_decades": 1.0}, {"celsius": 300, "log10_per_second": {"r²SCAN+rVV10": 5.4, "HSE06-D3(BJ)": 4.7, "rev-vdW-DF2": 5.5, "RPBE": 5.5}, "spread_in_decades": 0.8}, {"celsius": 400, "log10_per_second": {"r²SCAN+rVV10": 6.6, "HSE06-D3(BJ)": 6.0, "rev-vdW-DF2": 6.7, "RPBE": 6.7}, "spread_in_decades": 0.7}]}, {"of": "Backwards from the path's end over the saddle. The molecule can desorb instead, so this doesn't rank gases by how readily they react.", "rates": [{"celsius": 100, "log10_per_second": {"r²SCAN+rVV10": -4.1, "HSE06-D3(BJ)": -4.5, "rev-vdW-DF2": -4.1, "RPBE": null}, "spread_in_decades": 0.4}, {"celsius": 200, "log10_per_second": {"r²SCAN+rVV10": -0.9, "HSE06-D3(BJ)": -1.3, "rev-vdW-DF2": -0.9, "RPBE": null}, "spread_in_decades": 0.4}, {"celsius": 300, "log10_per_second": {"r²SCAN+rVV10": 1.2, "HSE06-D3(BJ)": 0.9, "rev-vdW-DF2": 1.1, "RPBE": null}, "spread_in_decades": 0.3}, {"celsius": 400, "log10_per_second": {"r²SCAN+rVV10": 2.6, "HSE06-D3(BJ)": 2.4, "rev-vdW-DF2": null, "RPBE": null}}]}]}, "notes": ["HSE06-D3(BJ)'s exact exchange is on VASP's coarser grid (PRECFOCK = Fast). "], "states": {"about": "All of these are r²SCAN+rVV10's, unless a key names another method. An atom's number is its place in the cell, and a bonded neighbour is any atom within about 1.3 times the sum of the covalent radii, which at a saddle can be a mere contact. Energies count from the surface before the step, with any arriving gas far away. An imaginary wavenumber is from DFT's curvature along a direction that the optimiser's model gave, so its size is roughly a lower limit. Stiff vibrations are the harmonic ones above 1300 cm⁻¹, of the atoms around the reacting bonds alone. A slab's gap and edges are those of the whole thin slab at its k-points, surface states and underside included, so they aren't the material's own. Where a molecule has no bound empty level, its LUMO is a state of its box. The dipole is the whole cell's, and is positive where its positive end is on top. Bader's charges are from VASP's smooth valence density, in basins that critic2 found, and in tests lay up to 0.23 e from those of our DFT code (about 6% of Si's, and 10% of H's). ", "in_order": [{"state": "the surface before the step", "is": "a minimum", "lengths_Å": {"In154–C159": 2.2}, "bonded_neighbours_Å": {"In154": "O121 2.06, O128 2.29, C155 2.17, C159 2.20", "C159": "H161 1.09, H162 1.09, H160 1.09, In154 2.20"}, "bader_charges_e": {"In154": 1.48, "C159": -0.36}, "gap_eV": {"r²SCAN+rVV10": 4.57, "HSE06-D3(BJ)": 5.2}, "band_edges_from_the_vacuum_eV": {"r²SCAN+rVV10": {"highest_filled": -5.49, "lowest_empty": -0.92}, "HSE06-D3(BJ)": {"highest_filled": -6.16, "lowest_empty": -0.96}}, "dipole_e_Å": 0.68}, {"state": "the arriving gas", "is": "a molecule of H₂O", "lengths_Å": {"O163–H164": 0.96}, "stiff_vibrations_per_cm": [1629, 3778, 3882], "bonded_neighbours_Å": {"O163": "H164 0.96, H165 0.96", "H164": "O163 0.96"}, "bader_charges_e": {"O163": -1.25, "H164": 0.62}, "homo_lumo_gap_eV": {"r²SCAN+rVV10": 7.19, "HSE06-D3(BJ)": 7.95}}, {"state": "the adsorbed complex", "is": "a minimum off the path, the lowest that was found with the gas whole, which may lie at another site", "energy_eV": -0.79, "lengths_Å": {"O163–H164": 1.0, "O163–In154": 2.49, "H164–O133": 1.7}, "bonded_neighbours_Å": {"O133": "H148 0.98, Al107 1.86, Al105 1.96", "In154": "O121 2.06, O163 2.49, O128 2.49, C155 2.17, C159 2.20", "O163": "H165 0.96, H164 1.00, In154 2.49", "H164": "O163 1.00"}, "bader_charges_e": {"O133": -1.51, "In154": 1.52, "O163": -1.29, "H164": 0.67, "sum over the atoms from the gas": -0.01}, "gap_eV": {"r²SCAN+rVV10": 4.46, "HSE06-D3(BJ)": 5.04}, "dipole_e_Å": 0.74}, {"state": "the path's start", "is": "a minimum", "energy_eV": -0.59, "lengths_Å": {"H164–C159": 3.07, "In154–O163": 2.5, "O163–H164": 0.99, "In154–C159": 2.19}}, {"state": "the saddle", "is": "a saddle", "energy_eV": 0.21, "lengths_Å": {"H164–C159": 1.43, "In154–O163": 2.34, "O163–H164": 1.23, "In154–C159": 2.47}, "angles_deg": {"O163–H164–C159": 171, "In154–C159–H164": 58, "H164–O163–In154": 64, "C159–In154–O163": 67}, "imaginary_wavenumber_per_cm": 1183, "bonded_neighbours_Å": {"In154": "O121 2.09, O128 2.25, O163 2.34, O114 2.43, H164 2.11, C155 2.17, C159 2.47", "C159": "H161 1.09, H162 1.10, H160 1.10, In154 2.47", "O163": "H165 0.96, H164 1.23, In154 2.34", "H164": "O163 1.23, In154 2.11"}, "bader_charges_e": {"In154": 1.69, "C159": -0.44, "O163": -1.27, "H164": 0.46}, "gap_eV": {"r²SCAN+rVV10": 4.44, "HSE06-D3(BJ)": 5.0}, "dipole_e_Å": 0.56, "other_bonds_since_the_reactants": "O114–In154 formed"}, {"state": "the path's end", "is": "a minimum", "energy_eV": -1.03, "lengths_Å": {"H164–C159": 1.09, "In154–O163": 2.11, "O163–H164": 2.91, "In154–C159": 3.61}, "bonded_neighbours_Å": {"In154": "O163 2.11, O121 2.14, O128 2.22, O114 2.28, C155 2.16", "C159": "H161 1.09, H164 1.09, H162 1.09, H160 1.09", "O163": "H165 0.96, In154 2.11", "H164": "C159 1.09"}, "bader_charges_e": {"In154": 1.7, "C159": -0.09, "O163": -1.31, "H164": 0.06}, "gap_eV": {"r²SCAN+rVV10": 4.51, "HSE06-D3(BJ)": 5.14}, "dipole_e_Å": 0.6, "other_bonds_since_the_reactants": "O114–In154 formed"}, {"state": "the surface after the step", "is": "a minimum", "lengths_Å": {"In154–O163": 2.11}, "stiff_vibrations_per_cm": [1439, 1444, 3031, 3124, 3133, 3460, 3821], "bonded_neighbours_Å": {"In154": "O163 2.11, O121 2.15, O114 2.24, O128 2.25, C155 2.16", "O163": "H165 0.96, In154 2.11"}, "bader_charges_e": {"In154": 1.7, "O163": -1.3}, "gap_eV": {"r²SCAN+rVV10": 4.49, "HSE06-D3(BJ)": 5.14}, "band_edges_from_the_vacuum_eV": {"r²SCAN+rVV10": {"highest_filled": -5.47, "lowest_empty": -0.98}, "HSE06-D3(BJ)": {"highest_filled": -6.16, "lowest_empty": -1.02}}, "dipole_e_Å": 0.57, "other_bonds_since_the_reactants": "O114–In154 formed"}, {"state": "the leaving gas", "is": "a molecule of CH₄", "lengths_Å": {"H164–C159": 1.09}, "bonded_neighbours_Å": {"C159": "H164 1.09, H162 1.09, H161 1.09, H160 1.09", "H164": "C159 1.09"}, "bader_charges_e": {"C159": 0.01, "H164": -0.03}, "homo_lumo_gap_eV": {"r²SCAN+rVV10": 9.67, "HSE06-D3(BJ)": 10.15}}]}, "structures": {"about": "Positions in Å of the reacting groups and the atoms that hold them, with the vacuum along +z. The slab is periodic in its plane, so two bonded atoms may be printed a cell apart. The minima and saddles are r²SCAN+rVV10's.", "the path's start": "O114 1.64 6.74 12.68; O121 0.64 4.28 12.59; O128 3.16 4.66 12.65; In154 1.43 4.54 14.51; C155 2.47 2.93 15.52; C159 -0.03 5.80 15.55; H160 -1.05 5.41 15.40; H161 0.16 5.84 16.63; H162 -0.02 6.82 15.15; O163 2.97 6.46 14.96; H164 2.50 6.80 14.14; H165 2.54 6.91 15.69", "the saddle": "O114 1.64 6.68 12.64; O121 0.66 4.33 12.60; O128 3.21 4.68 12.61; In154 1.74 4.90 14.30; C155 2.03 3.26 15.68; C159 0.63 6.72 15.55; H160 -0.25 6.34 15.01; H161 0.47 6.54 16.61; H162 0.61 7.81 15.37; O163 3.24 6.53 15.09; H164 2.05 6.70 15.36; H165 3.67 6.26 15.91", "the path's end": "O114 1.60 6.73 12.67; O121 0.69 4.35 12.59; O128 3.21 4.68 12.59; In154 1.80 5.11 14.26; C155 0.91 4.17 15.99; C159 0.38 8.10 15.71; H160 -0.31 7.39 15.25; H161 0.60 7.77 16.73; H162 -0.09 9.08 15.75; O163 3.47 6.23 14.89; H164 1.31 8.15 15.14; H165 3.52 6.36 15.84"}, "run_times": ["search for the lowest product with the learned potential PET-MAD and D3(BJ), 2 runs (165 to 167 atoms): 467 to 581 s each on 16 vCPUs (AMD EPYC, Intel Xeon).", "first guesses at the step's saddles with the learned potential PET-MAD and D3(BJ), 2 runs (165 to 167 atoms): 603 to 993 s each on 16 vCPUs (AMD EPYC).", "relaxations with a learned potential, and not DFT, 3 runs (160 to 165 atoms): 50 to 52 s each on one shared H100.", "checks of the proposed structures with the learned potential PET-MAD and D3(BJ), 3 runs (165 to 167 atoms): 60 to 311 s each on 8 vCPUs (AMD EPYC, Intel Xeon).", "r²SCAN+rVV10 relaxation in VASP, with the learned potential PET-MAD choosing the steps (154 atoms): 700 s on 16 vCPUs (AMD EPYC).", "r²SCAN+rVV10 single point in VASP, after a rough start in RPBE, 22 runs (154 to 165 atoms): 277 to 1,037 s each on 32 vCPUs (AMD EPYC, Intel Xeon).", "r²SCAN+rVV10 relaxation of a molecule in VASP, with the learned potential PET-MAD choosing the steps, 4 runs (3 to 13 atoms): 92 to 1,842 s each on 8 vCPUs (AMD EPYC, Intel Xeon).", "r²SCAN+rVV10 single point of a molecule in VASP, after a rough start in RPBE, 4 runs (3 to 13 atoms): 85 to 201 s each on 8 vCPUs (AMD EPYC, Intel Xeon).", "r²SCAN+rVV10 relaxation in VASP, with the learned potential PET-MAD choosing the steps, 18 runs (160 to 165 atoms): 270 to 1,456 s each on 32 vCPUs (AMD EPYC, Intel Xeon).", "relaxations with the learned potential PET-MAD and D3(BJ), 2 runs (160 to 162 atoms): 136 to 282 s each on 16 vCPUs (AMD EPYC).", "search for the step's paths with the learned potential PET-MAD and D3(BJ) (165 atoms): 5,475 s on 16 vCPUs (AMD EPYC).", "searches for saddles and their ends with a learned potential, and not DFT, 3 runs (165 atoms): 21 to 272 s each on one shared H100.", "turning groups about their bonds, with no energies: 3 s on 4 vCPUs (AMD EPYC).", "r²SCAN+rVV10 search for saddles and their ends in VASP, with the learned potential PET-MAD choosing the steps (165 atoms): 10,101 s on 32 vCPUs (Intel Xeon).", "rev-vdW-DF2 single point in VASP, after a rough start in RPBE, 6 runs (160 to 165 atoms): 250 to 365 s each on 16 vCPUs (AMD EPYC, Intel Xeon).", "RPBE single point in VASP, after a rough start in RPBE, 6 runs (160 to 165 atoms): 177 to 285 s each on 16 vCPUs (AMD EPYC, Intel Xeon).", "HSE06-D3(BJ) single point in VASP, after a rough start in RPBE, 6 runs (160 to 165 atoms): 580 to 964 s each on 32 vCPUs (AMD EPYC, Intel Xeon).", "rev-vdW-DF2 single point of a molecule in VASP, after a rough start in RPBE, 2 runs (3 to 5 atoms): 29 to 31 s each on 8 vCPUs (AMD EPYC, Intel Xeon).", "RPBE single point of a molecule in VASP, after a rough start in RPBE, 2 runs (3 to 5 atoms): 16 to 17 s each on 8 vCPUs (AMD EPYC, Intel Xeon).", "HSE06-D3(BJ) single point of a molecule in VASP, after a rough start in RPBE, 2 runs (3 to 5 atoms): 21 to 25 s each on 8 vCPUs (AMD EPYC, Intel Xeon).", "r²SCAN+rVV10 force constants by finite differences in VASP, 5 runs (160 to 165 atoms): 6,093 to 11,740 s each on 32 vCPUs (AMD EPYC, Intel Xeon).", "r²SCAN+rVV10 force constants by finite differences in VASP, 2 runs (3 to 5 atoms): 363 to 622 s each on 8 vCPUs (AMD EPYC, Intel Xeon)."]}